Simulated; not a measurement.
{"formula": "Hf2Co21B6", "space_group": "Fm-3m", "property": "magnetocrystalline anisotropy and orbital moments", "method": {"name": "r²SCAN with spin–orbit coupling, by second variation with a local stand-in for r²SCAN's exchange–correlation kernel in the spins' response", "program": "dft", "known_error": "We haven't tested its orbital moments against measurements."}, "notes": ["Orbital moments are means over a site's atoms, within atomic spheres, in second variation, and positive where parallel to the atom's spin.", "The finest k-mesh has 125 points, with 162 empty bands and a smearing of 0.1 eV.", "An element's sites are numbered as they come in the structure.", "The remaining notes are on the crystal's structure and ground state.", "r²SCAN puts the magnetic metals Cr, Fe and Co too low in energy beside many of their compounds, so one that has been made can seem unstable, most of all where that element is among its competing phases.", "r²SCAN can give a metal moments that are too large, or that the real one lacks, and can choose the wrong order."], "structure": {"cell": {"a": 10.525}, "sites": [["Hf", "8c", 0.25, 0.25, 0.25], ["Co", "4a", 0, 0, 0], ["Co", "32f", 0.3863, 0.3863, 0.3863], ["Co", "48h", 0, 0.1718, 0.1718], ["B", "24e", 0.2704, 0, 0]], "relaxed_in": "r²SCAN", "starting_structure": "a calculated one from the Materials Project"}, "values": {"anisotropy_constant_MJ_per_m3": null, "spin_magnetisation_T": 1.1, "orbital_moments_μB": {"spins along a": {"Hf": -0.015, "Co1": 0.098, "Co2": 0.053, "Co3": 0.068}}}, "ground_state": {"method": "r²SCAN", "program": "dft", "energy_above_hull_meV_per_atom": 44, "magnetic_order": "ferromagnetic"}, "notes_on_the_results": {"notes": ["Spin–orbit coupling is added to the collinear state by second variation. In r²SCAN the spin moments within atomic spheres are Hf −0.20, Co1 2.14, Co2 1.07, Co3 1.64, B −0.09 μB.", "The crystal and its order are cubic, so to second order in the coupling no direction is favoured. The fourth-order constant that is left isn't calculated. In a metal it is usually some hundredths of a MJ/m³, but can be much more where an atom has a large orbital moment."]}, "run_times": {"this_property": ["r²SCAN single point with force-theorem magnetic anisotropy (29 atoms, 5×5×5 k-mesh, spin-polarised): 4.3 min on 16 vCPUs (AMD EPYC)."]}}